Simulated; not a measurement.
{"formula": "Y5Ir3", "space_group": "P6_3/mcm", "property": "surface energy and work function", "of": {"face": "(1 0 -1 2)", "termination": "Ir, with Y at 0.36 Å beneath it as cut"}, "method": {"name": "r²SCAN on a slab", "program": "dft", "known_error": "In our r²SCAN tests, work functions were 0.2 eV too low on average and up to 0.7 (37 faces of 16 crystals), and five elements' mean surface energies within 21% of measurement; compounds' are untested."}, "notes": ["The surface stress is rough: in our test on one face of a metal, it went from 0.8 to 1.9 N/m with the mesh and the thickness.", "The cut breaks 21.5 Y–Ir (2.90 to 3.30 Å) and 12.3 Y–Y (3.13 to 3.48 Å) bonds per nm², for the two new faces together.", "The slab is bare and stoichiometric. A learned potential (PET-OMat) chose its cut and starting positions, from which r²SCAN relaxed it. A reconstruction may have been missed, and no other thickness was tried.", "The values leave out spin–orbit coupling.", "The remaining notes are on the crystal's structure and ground state.", "A real form can lie above another if it is made at high pressure or temperature. DFT can also misrank two forms, as r²SCAN puts rutile above anatase, and hcp Co above bcc."], "structure": {"cell": {"a": 8.307, "c": 6.257}, "sites": [["Y", "4d", "1/3", "2/3", 0], ["Y", "6g", 0.2625, 0, 0.25], ["Ir", "6g", 0.6117, 0, 0.25]], "relaxed_in": "r²SCAN", "starting_structure": "a calculated one from the Materials Project", "slab": {"atoms": 64, "thickness_A": 11.5, "surface_cell": {"a": 8.31, "b": 15.69, "gamma": 90.0}}}, "values": {"surface_energy_J_per_m2": 1.01, "work_function_eV": 3.07, "tensile_surface_stress_averaged_over_directions_N_per_m": 1.0, "outer_atoms_move_out_from_slab_middle_A": {"Ir": -0.65}}, "ground_state": {"method": "r²SCAN", "program": "dft", "energy_above_hull_meV_per_atom": 49, "magnetic_order": "none"}, "notes_on_the_results": {"notes": ["The remaining notes are on the crystal's structure and ground state.", "The crystal lies 49 meV per atom above another structure of this formula, one from the Materials Project in space group P4/ncc."]}, "run_times": {"this_property": ["The learned potential PET-OMat, first guess at the structure, which DFT may not use (16 atoms): 7 s on 4 vCPUs (Intel Xeon).", "The learned potential PET-OMat, screening and relaxations of candidate slabs, 4 runs: from 50 s (at most 112 atoms, 1 face) to 5.8 min (at most 112 atoms, 12 faces) on 16 vCPUs (AMD EPYC), summing to 11 min.", "r²SCAN relaxation in a fixed cell, 2 runs (cell with vacuum): 27 s (32 atoms, 25 k-points, 4 steps) and 1.9 min (64 atoms, 15 k-points, 6 steps) on 16 vCPUs (AMD EPYC).", "r²SCAN relaxation in a fixed cell (32 atoms, 30 k-points, cell with vacuum, 4 steps): 2.4 min on 4 vCPUs (Intel Xeon 6975P-C).", "r²SCAN relaxation in a fixed cell (64 atoms, 15 k-points, cell with vacuum, 6 steps): 6 s on one H100 GPU.", "r²SCAN single point (64 atoms, 28 k-points, cell with vacuum): 6 s on one H100 GPU.", "r²SCAN single point, 3 runs: from 51 s (32 atoms, 308 k-points) to 1.8 min (64 atoms, 28 k-points, cell with vacuum) on 16 vCPUs (AMD EPYC), summing to 4.2 min.", "r²SCAN single point, 4 runs: from 62 s (16 atoms, 539 k-points) to 6.2 min (32 atoms, 49 k-points, cell with vacuum) on 4 vCPUs, summing to 11 min.", "Together these used 5.5 vCPU-hours and 12 s of an H100.", "These runs were for 4 cuts of its faces together."]}}